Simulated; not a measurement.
{"material": "ScCu on 3C-SiC(001)", "family": "contacts to silicon carbide", "design": {"semiconductor": "3C-SiC", "face": "(001)", "contact": "ScCu"}, "name": "ScCu on 3C-SiC(001)", "semiconductor": "3C-SiC", "semiconductor_face": "(001)", "contact": "ScCu", "contact_structure": "relaxed from COD 1523972", "contact_space_group": "Pm-3m", "spin": "none, so any magnetic order is left out", "terminating_element": null, "segregated_element": null, "method": "Periodic cells of alternating semiconductor and contact, each with two interfaces and its own orientation of the contact, which takes the strain. The learned potential PET-MAD chose each cell's endings and arrangement. Our DFT code then relaxed all but the semiconductor's middle in r²SCAN (PAW, 480 eV). A barrier joins r²SCAN's Fermi level to the bulk's HSE06 band edges through the electrostatic potential in that middle, with spin–orbit coupling in the valence edge. It and the interface energy are means of the cell's two interfaces. The interface energy is against the bulk semiconductor and the strained contact, whose strain energy is the learned potential's, at the chemical potentials given, which are in the middle of any range that is left free, and against the pure element for any added atoms. That with no reservoir has each cell at the potentials that favour it least, of those that the two crystals allow. A relaxation has settled once its forces are under 0.12 eV/Å and the next step promises under 0.03 eV, or once they are under 0.35 eV/Å and two steps have gained under 0.03 eV.", "check_against_measurements": {"summary": "This method failed its comparison with measurements on such contacts. Against 8 published barriers of cleanly laid or reacted contacts on bare 6H-SiC, it was 0.39 eV off (root mean square), and 0.18 eV too high on average. Seven more, on oxygen-covered 3C-SiC, were 0.71 eV too low. Over all 15, the difference between two contacts was 0.51 eV off, which is worse than the 0.41 eV of predicting none, and had the right sign in only 12 of 23 pairs that differ by 0.2 eV or more. Most compounds, and interface energies, are unchecked. The calculated gaps are 0.11 to 0.14 eV under the measured ones in Hara's thesis (Kyoto University). So these values are this method's, and aren't known to be a real contact's.", "properties": {}}, "notes": ["every interface is clean and at 0 K; the search lets the outer 3 to 4 Å of each crystal mix, which for a reactive metal can take up most or all of the contact, as that may be only 11 Å thick", "the search is short and can miss the lowest arrangement, and the barriers have no image lowering or band bending", "the k-mesh is shifted to leave out the zone's centre, so states at a band's very edge aren't sampled; a negative barrier means that the Fermi level lies in the band, and its size is rough", "VASP supplied the band edges' small steps from the k-mesh to the true extrema, and the spin–orbit shift"], "electron_barrier_eV": 0.27, "hole_barrier_eV": 1.95, "hse06_band_gap_eV": 2.22, "interface_energy_J_per_m2": 0.83, "interface_energy_with_no_reservoir_J_per_m2": 1.2, "values_are": "means over the cells", "cells_without_a_result": 0, "barrier_standard_error_eV": 0.19, "barrier_standard_error_is": "from the 0.27 eV by which such a contact's cells usually scatter", "chemical_potentials_against_the_elements_eV": {"Si": -0.36, "C": -0.36, "Sc": -0.29, "Cu": -0.29}, "cells": [{"contact_face": "(100)", "contact_strains_percent": [-4.9, -4.9], "area_angstrom2": 37.9, "formula": "C40Cu16Sc20Si36", "electron_barrier_eV": 0.15, "hole_barrier_eV": 2.07, "interface_energy_J_per_m2": 0.66, "k_mesh": [4, 4, 1], "largest_force_eV_per_angstrom": 0.095, "relaxation_settled": true, "thickest_mixed_layer_angstrom": 0.0, "contact_atoms": 36, "contact_atoms_over_3.6_angstrom_from_the_semiconductors": 20, "structure_from_the_learned_potential": {"lattice_angstrom": [[6.157, 0.0, 0.0], [0.0, 6.157, 0.0], [1.534, -1.557, 35.697]], "species": ["Cu", "Cu", "Cu", "Cu", "Sc", "Sc", "Sc", "Sc", "C", "C", "C", "C", "Si", "Si", "Si", "Si", "C", "C", "C", "C", "Si", "Si", "Si", "Si", "C", "C", "C", "C", "Si", "Si", "Si", "Si", "C", "C", "C", "C", "Si", "Si", "Si", "Si", "C", "C", "C", "C", "Si", "Si", "Si", "Si", "C", "C", "C", "C", "Si", "Si", "Si", "Si", "C", "C", "C", "C", "Si", "Si", "Si", "Si", "C", "C", "C", "C", "Si", "Si", "Si", "Si", "C", "C", "C", "C", "Si", "Si", "Si", "Si", "C", "C", "C", "C", "Sc", "Sc", "Sc", "Sc", "Cu", "Cu", "Cu", "Cu", "Sc", "Sc", "Sc", "Sc", "Cu", "Cu", "Cu", "Cu", "Sc", "Sc", "Sc", "Sc", "Cu", "Cu", "Cu", "Cu", "Sc", "Sc", "Sc", "Sc"], "cartesian_positions_angstrom": [[4.618, 3.083, -12.243], [4.619, 6.16, -12.24], [1.544, 3.084, -12.238], [1.542, 6.159, -12.236], [6.159, 1.543, -10.392], [3.083, 4.621, -10.391], [3.081, 1.543, -10.391], [0.003, 4.621, -10.391], [1.539, 6.162, -9.376], [4.618, 6.162, -9.375], [1.539, 3.083, -9.375], [4.618, 3.083, -9.374], [6.158, 6.161, -8.172], [3.079, 6.161, -8.172], [3.079, 3.082, -8.172], [6.158, 3.082, -8.172], [-0.001, 1.543, -7.083], [3.078, 1.543, -7.083], [-0.001, 4.622, -7.083], [3.078, 4.622, -7.083], [4.618, 1.542, -5.987], [1.539, 1.542, -5.987], [4.617, 4.62, -5.986], [1.539, 4.62, -5.986], [1.539, 0.002, -4.906], [1.539, 3.08, -4.905], [4.618, 0.002, -4.906], [4.617, 3.08, -4.906], [3.079, 3.079, -3.81], [3.079, 0.0, -3.81], [6.157, 3.079, -3.81], [6.157, 0.0, -3.81], [3.079, 4.618, -2.721], [3.079, 1.539, -2.721], [6.157, 4.618, -2.721], [6.157, 1.539, -2.721], [4.618, 1.539, -1.633], [4.618, 4.618, -1.633], [1.539, 1.539, -1.633], [1.539, 4.618, -1.633], [4.618, 3.079, -0.544], [4.618, 0.0, -0.544], [1.539, 3.079, -0.544], [1.539, 0.0, -0.544], [0.0, 0.0, 0.544], [0.0, 3.079, 0.544], [3.079, 0.0, 0.544], [3.079, 3.079, 0.544], [0.0, 1.539, 1.633], [0.0, 4.618, 1.633], [3.079, 1.539, 1.633], [3.079, 4.618, 1.633], [1.539, 4.618, 2.721], [1.539, 1.539, 2.721], [4.618, 4.618, 2.721], [4.618, 1.539, 2.721], [1.539, 0.0, 3.81], [1.539, 3.079, 3.81], [4.618, 0.0, 3.81], [4.618, 3.079, 3.81], [3.079, 3.077, 4.895], [3.079, -0.001, 4.896], [6.157, 3.077, 4.895], [6.158, -0.001, 4.896], [-0.001, 4.616, 5.991], [6.158, 1.538, 5.991], [3.078, 1.538, 5.991], [3.079, 4.616, 5.991], [1.54, 1.534, 7.072], [4.618, 4.613, 7.073], [1.539, 4.614, 7.071], [4.618, 1.535, 7.072], [1.54, 6.152, 8.169], [4.618, 3.073, 8.168], [1.54, 3.074, 8.167], [4.618, 6.153, 8.168], [0.0, 6.152, 9.256], [3.079, 3.074, 9.256], [0.001, 3.074, 9.256], [3.079, 6.152, 9.256], [6.153, 1.536, 10.46], [6.153, 4.615, 10.46], [3.074, 1.536, 10.46], [3.074, 4.615, 10.461], [1.542, -0.002, 11.48], [1.542, 3.075, 11.48], [4.621, -0.003, 11.48], [4.621, 3.075, 11.48], [3.081, 4.611, 13.324], [3.081, 1.53, 13.326], [0.003, 4.61, 13.326], [0.003, 1.531, 13.329], [1.544, 6.145, 14.98], [1.544, 3.067, 14.98], [4.622, 6.145, 14.98], [4.622, 3.068, 14.979], [3.081, 1.529, 16.701], [3.081, 4.607, 16.702], [0.002, 1.529, 16.699], [0.002, 4.607, 16.7], [1.54, 6.145, 18.391], [1.54, 3.065, 18.392], [4.62, 6.145, 18.392], [4.62, 3.066, 18.393], [3.077, 1.526, 20.081], [3.077, 4.606, 20.079], [0.0, 1.526, 20.084], [0.0, 4.606, 20.082], [1.539, 6.142, 21.806], [1.539, 3.063, 21.805], [4.616, 6.141, 21.804], [4.616, 3.064, 21.802]]}, "structure_relaxed_in_r2scan": {"lattice_angstrom": [[6.157, 0.0, 0.0], [0.0, 6.157, 0.0], [1.539, -1.547, 35.699]], "species": ["Cu", "Cu", "Cu", "Cu", "Sc", "Sc", "Sc", "Sc", "C", "C", "C", "C", "Si", "Si", "Si", "Si", "C", "C", "C", "C", "Si", "Si", "Si", "Si", "C", "C", "C", "C", "Si", "Si", "Si", "Si", "C", "C", "C", "C", "Si", "Si", "Si", "Si", "C", "C", "C", "C", "Si", "Si", "Si", "Si", "C", "C", "C", "C", "Si", "Si", "Si", "Si", "C", "C", "C", "C", "Si", "Si", "Si", "Si", "C", "C", "C", "C", "Si", "Si", "Si", "Si", "C", "C", "C", "C", "Si", "Si", "Si", "Si", "C", "C", "C", "C", "Sc", "Sc", "Sc", "Sc", "Cu", "Cu", "Cu", "Cu", "Sc", "Sc", "Sc", "Sc", "Cu", "Cu", "Cu", "Cu", "Sc", "Sc", "Sc", "Sc", "Cu", "Cu", "Cu", "Cu", "Sc", "Sc", "Sc", "Sc"], "cartesian_positions_angstrom": [[4.611, 3.083, -12.279], [4.613, 6.154, -12.274], [1.547, 3.086, -12.272], [1.545, 6.151, -12.268], [6.156, 1.54, -10.44], [3.08, 4.617, -10.437], [3.079, 1.54, -10.439], [-0.0, 4.617, -10.438], [1.539, 6.157, -9.349], [4.618, 6.157, -9.348], [1.539, 3.078, -9.348], [4.618, 3.078, -9.346], [6.157, 6.157, -8.178], [3.078, 6.158, -8.178], [3.078, 3.078, -8.177], [6.157, 3.078, -8.178], [0.001, 1.539, -7.076], [3.079, 1.539, -7.076], [0.0, 4.618, -7.077], [3.079, 4.618, -7.077], [4.618, 1.539, -5.993], [1.54, 1.539, -5.992], [4.618, 4.618, -5.993], [1.54, 4.618, -5.993], [1.539, -0.0, -4.899], [1.539, 3.079, -4.9], [4.618, -0.0, -4.9], [4.618, 3.079, -4.9], [3.079, 3.079, -3.81], [3.079, 0.0, -3.81], [6.157, 3.079, -3.81], [6.157, 0.0, -3.81], [3.079, 4.618, -2.721], [3.079, 1.539, -2.721], [6.157, 4.618, -2.721], [6.157, 1.539, -2.721], [4.618, 1.539, -1.633], [4.618, 4.618, -1.633], [1.539, 1.539, -1.633], [1.539, 4.618, -1.633], [4.618, 3.079, -0.544], [4.618, 0.0, -0.544], [1.539, 3.079, -0.544], [1.539, 0.0, -0.544], [0.0, 0.0, 0.544], [0.0, 3.079, 0.544], [3.079, 0.0, 0.544], [3.079, 3.079, 0.544], [0.0, 1.539, 1.633], [0.0, 4.618, 1.633], [3.079, 1.539, 1.633], [3.079, 4.618, 1.633], [1.539, 4.618, 2.721], [1.539, 1.539, 2.721], [4.618, 4.618, 2.721], [4.618, 1.539, 2.721], [1.539, 0.0, 3.81], [1.539, 3.079, 3.81], [4.618, 0.0, 3.81], [4.618, 3.079, 3.81], [3.079, 3.079, 4.903], [3.079, -0.0, 4.903], [6.157, 3.078, 4.903], [6.157, 0.0, 4.903], [0.0, 4.618, 5.993], [6.157, 1.539, 5.993], [3.079, 1.539, 5.992], [3.079, 4.618, 5.992], [1.54, 1.539, 7.086], [4.618, 4.618, 7.086], [1.54, 4.618, 7.086], [4.618, 1.539, 7.086], [1.54, 6.157, 8.169], [4.618, 3.078, 8.169], [1.54, 3.078, 8.169], [4.618, 6.157, 8.169], [-0.0, 6.157, 9.27], [3.079, 3.078, 9.271], [0.0, 3.078, 9.27], [3.079, 6.157, 9.271], [6.157, 1.539, 10.439], [6.157, 4.617, 10.44], [3.079, 1.539, 10.44], [3.079, 4.617, 10.441], [1.539, -0.001, 11.53], [1.539, 3.076, 11.531], [4.619, -0.002, 11.531], [4.619, 3.076, 11.532], [3.076, 4.619, 13.36], [3.077, 1.532, 13.365], [0.003, 4.618, 13.367], [0.002, 1.533, 13.371], [1.54, 6.153, 14.973], [1.54, 3.076, 14.968], [4.617, 6.153, 14.969], [4.617, 3.076, 14.964], [3.083, 1.539, 16.693], [3.083, 4.609, 16.697], [-0.004, 1.54, 16.687], [-0.004, 4.608, 16.691], [1.538, 6.152, 18.388], [1.538, 3.072, 18.396], [4.619, 6.152, 18.395], [4.619, 3.072, 18.402], [3.074, 1.528, 20.097], [3.073, 4.617, 20.094], [0.005, 1.527, 20.103], [0.006, 4.618, 20.099], [1.541, 6.15, 21.829], [1.54, 3.072, 21.822], [4.617, 6.15, 21.822], [4.617, 3.073, 21.815]]}}, {"contact_face": "(110)", "contact_strains_percent": [0.9, -4.9], "area_angstrom2": 56.9, "formula": "C58Cu23Sc24Si61", "electron_barrier_eV": 0.4, "hole_barrier_eV": 1.82, "interface_energy_J_per_m2": 1.01, "rough_electron_barriers_at_the_semiconductors_upper_and_lower_faces_from_the_field_in_its_middle_eV": [0.04, 0.75], "k_mesh": [4, 4, 1], "largest_force_eV_per_angstrom": 0.068, "relaxation_settled": true, "thickest_mixed_layer_angstrom": 0.5, "contact_atoms": 47, "contact_atoms_over_3.6_angstrom_from_the_semiconductors": 28, "structure_from_the_learned_potential": {"lattice_angstrom": [[6.157, 0.0, 0.0], [0.0, 9.236, 0.0], [0.012, 3.65, 35.829]], "species": ["Cu", "Cu", "Cu", "Cu", "Sc", "Sc", "Sc", "Sc", "Sc", "Sc", "Sc", "Sc", "Cu", "Cu", "Cu", "Cu", "C", "C", "C", "C", "Si", "Si", "Si", "Si", "Si", "Si", "C", "C", "C", "C", "C", "C", "Si", "Si", "Si", "Si", "Si", "Si", "C", "C", "C", "C", "C", "C", "Si", "Si", "Si", "Si", "Si", "Si", "C", "C", "C", "C", "C", "C", "Si", "Si", "Si", "Si", "Si", "Si", "C", "C", "C", "C", "C", "C", "Si", "Si", "Si", "Si", "Si", "Si", "C", "C", "C", "C", "C", "C", "Si", "Si", "Si", "Si", "Si", "Si", "C", "C", "C", "C", "C", "C", "Si", "Si", "Si", "Si", "Si", "Si", "C", "C", "C", "C", "C", "C", "Si", "Si", "Si", "Si", "Si", "Si", "C", "C", "C", "C", "C", "C", "Si", "Si", "Si", "Si", "Si", "Si", "C", "C", "C", "C", "C", "C", "Si", "Si", "Si", "Si", "Si", "Si", "Sc", "Sc", "Sc", "Sc", "Cu", "Cu", "Si", "Cu", "Cu", "Sc", "Cu", "Cu", "Cu", "Sc", "Sc", "Sc", "Sc", "Sc", "Sc", "Sc", "Cu", "Cu", "Cu", "Cu", "Sc", "Sc", "Sc", "Sc", "Cu", "Cu", "Cu", "Cu"], "cartesian_positions_angstrom": [[1.58, 6.848, -13.192], [4.587, 6.851, -13.189], [1.535, 2.237, -13.211], [4.633, 2.234, -13.213], [0.004, 4.539, -13.051], [3.085, 4.53, -13.07], [3.083, 9.185, -12.953], [0.006, 9.181, -12.94], [-0.001, 6.89, -10.792], [3.078, 6.902, -10.784], [6.156, 2.221, -10.735], [3.078, 2.213, -10.736], [4.613, 4.586, -10.569], [1.545, 4.586, -10.569], [4.624, 9.145, -10.032], [1.532, 9.146, -10.032], [1.539, 6.31, -9.3], [4.618, 6.31, -9.3], [4.617, 2.929, -9.294], [1.539, 2.928, -9.294], [3.08, 9.236, -8.197], [0.001, 9.236, -8.193], [6.157, 6.186, -8.18], [3.078, 6.185, -8.18], [-0.001, 3.063, -8.177], [3.078, 3.064, -8.178], [6.158, 4.624, -7.114], [3.078, 4.624, -7.114], [3.078, 1.534, -7.064], [-0.002, 1.534, -7.062], [3.077, 7.709, -7.062], [-0.001, 7.709, -7.061], [1.54, 4.621, -6.006], [4.618, 4.622, -6.007], [1.539, 1.531, -5.984], [4.616, 1.531, -5.982], [1.539, 7.71, -5.982], [4.617, 7.709, -5.982], [1.539, 3.083, -4.907], [1.539, 6.157, -4.906], [1.539, 0.003, -4.888], [4.618, 3.084, -4.907], [4.618, 6.157, -4.906], [4.618, 0.002, -4.887], [3.079, 0.0, -3.81], [3.079, 3.079, -3.81], [3.079, 6.157, -3.81], [6.157, 0.0, -3.81], [6.157, 3.079, -3.81], [6.157, 6.157, -3.81], [3.079, 1.539, -2.721], [3.079, 4.618, -2.721], [3.079, 7.696, -2.721], [6.157, 1.539, -2.721], [6.157, 4.618, -2.721], [6.157, 7.696, -2.721], [4.618, 7.696, -1.633], [4.618, 1.539, -1.633], [4.618, 4.618, -1.633], [1.539, 7.696, -1.633], [1.539, 1.539, -1.633], [1.539, 4.618, -1.633], [4.618, 0.0, -0.544], [4.618, 3.079, -0.544], [4.618, 6.157, -0.544], [1.539, 0.0, -0.544], [1.539, 3.079, -0.544], [1.539, 6.157, -0.544], [0.0, 6.157, 0.544], [0.0, 0.0, 0.544], [0.0, 3.079, 0.544], [3.079, 6.157, 0.544], [3.079, 0.0, 0.544], [3.079, 3.079, 0.544], [0.0, 7.696, 1.633], [0.0, 1.539, 1.633], [0.0, 4.618, 1.633], [3.079, 7.696, 1.633], [3.079, 1.539, 1.633], [3.079, 4.618, 1.633], [1.539, 4.618, 2.721], [1.539, 7.696, 2.721], [1.539, 1.539, 2.721], [4.618, 4.618, 2.721], [4.618, 7.696, 2.721], [4.618, 1.539, 2.721], [1.539, 6.157, 3.81], [1.539, 0.0, 3.81], [1.539, 3.079, 3.81], [4.618, 6.157, 3.81], [4.618, 0.0, 3.81], [4.618, 3.079, 3.81], [3.079, 3.073, 4.894], [3.079, 6.154, 4.899], [3.079, 0.003, 4.894], [6.157, 3.072, 4.894], [6.157, 6.154, 4.9], [6.157, 0.003, 4.895], [6.158, 7.703, 5.989], [3.078, 7.704, 5.987], [6.157, 4.604, 5.99], [3.079, 4.604, 5.991], [0.0, 1.538, 5.996], [3.078, 1.538, 5.994], [1.541, 7.705, 7.068], [4.618, 7.707, 7.068], [1.54, 4.598, 7.072], [4.619, 4.597, 7.073], [1.541, 1.538, 7.08], [4.617, 1.537, 7.08], [4.614, 6.152, 8.133], [1.545, 6.151, 8.135], [1.539, 0.01, 8.188], [4.619, 0.011, 8.191], [1.54, 3.061, 8.2], [4.617, 3.058, 8.202], [3.08, 6.15, 9.206], [6.157, 6.153, 9.185], [3.078, 9.233, 9.272], [0.003, 0.008, 9.274], [3.078, 3.067, 9.291], [0.001, 3.06, 9.289], [6.158, 7.69, 10.291], [3.081, 7.684, 10.315], [3.079, 4.62, 10.339], [6.155, 4.622, 10.297], [3.066, 1.526, 10.415], [0.012, 1.53, 10.457], [4.635, 7.386, 11.326], [1.528, 7.395, 11.326], [1.514, 4.959, 11.328], [4.642, 4.962, 11.333], [4.592, 1.464, 11.507], [1.566, 1.492, 11.57], [0.019, 3.536, 13.15], [0.003, 8.726, 13.198], [3.062, 3.748, 13.129], [3.084, 8.487, 13.281], [1.424, 6.157, 13.386], [4.74, 6.153, 13.397], [4.438, 1.556, 13.82], [1.8, 1.512, 13.872], [1.435, 8.213, 15.532], [0.014, 5.805, 15.677], [1.688, 3.54, 15.57], [4.486, 3.537, 15.571], [4.746, 8.144, 15.642], [3.077, 5.972, 15.691], [0.032, 1.368, 15.902], [3.064, 1.16, 16.095], [0.008, 3.643, 18.086], [0.039, 8.206, 18.03], [3.091, 3.653, 18.057], [3.106, 8.157, 18.134], [1.545, 5.919, 18.05], [1.467, 1.324, 18.244], [4.65, 5.945, 18.033], [4.722, 1.305, 18.228], [0.012, 1.289, 20.475], [0.016, 5.908, 20.367], [3.096, 1.317, 20.395], [3.094, 5.863, 20.382], [1.536, 3.588, 20.522], [1.556, 8.219, 20.47], [4.652, 3.595, 20.532], [4.64, 8.212, 20.462]]}, "structure_relaxed_in_r2scan": {"lattice_angstrom": [[6.157, 0.0, 0.0], [0.0, 9.236, 0.0], [0.009, 3.651, 35.766]], "species": ["Cu", "Cu", "Cu", "Cu", "Sc", "Sc", "Sc", "Sc", "Sc", "Sc", "Sc", "Sc", "Cu", "Cu", "Cu", "Cu", "C", "C", "C", "C", "Si", "Si", "Si", "Si", "Si", "Si", "C", "C", "C", "C", "C", "C", "Si", "Si", "Si", "Si", "Si", "Si", "C", "C", "C", "C", "C", "C", "Si", "Si", "Si", "Si", "Si", "Si", "C", "C", "C", "C", "C", "C", "Si", "Si", "Si", "Si", "Si", "Si", "C", "C", "C", "C", "C", "C", "Si", "Si", "Si", "Si", "Si", "Si", "C", "C", "C", "C", "C", "C", "Si", "Si", "Si", "Si", "Si", "Si", "C", "C", "C", "C", "C", "C", "Si", "Si", "Si", "Si", "Si", "Si", "C", "C", "C", "C", "C", "C", "Si", "Si", "Si", "Si", "Si", "Si", "C", "C", "C", "C", "C", "C", "Si", "Si", "Si", "Si", "Si", "Si", "C", "C", "C", "C", "C", "C", "Si", "Si", "Si", "Si", "Si", "Si", "Sc", "Sc", "Sc", "Sc", "Cu", "Cu", "Si", "Cu", "Cu", "Sc", "Cu", "Cu", "Cu", "Sc", "Sc", "Sc", "Sc", "Sc", "Sc", "Sc", "Cu", "Cu", "Cu", "Cu", "Sc", "Sc", "Sc", "Sc", "Cu", "Cu", "Cu", "Cu"], "cartesian_positions_angstrom": [[1.623, 6.738, -13.198], [4.537, 6.751, -13.189], [1.516, 2.17, -13.182], [4.646, 2.163, -13.179], [0.003, 4.464, -13.019], [3.084, 4.429, -13.025], [3.076, 9.119, -12.928], [0.002, 9.106, -12.912], [0.0, 6.824, -10.826], [3.079, 6.837, -10.812], [6.156, 2.064, -10.637], [3.079, 2.056, -10.633], [4.618, 4.548, -10.535], [1.541, 4.547, -10.536], [4.629, 8.985, -9.992], [1.529, 8.983, -9.989], [1.538, 6.306, -9.304], [4.619, 6.307, -9.304], [4.617, 2.953, -9.283], [1.54, 2.952, -9.283], [3.078, 9.24, -8.186], [0.001, 9.24, -8.181], [6.157, 6.2, -8.179], [3.079, 6.199, -8.178], [0.0, 3.08, -8.163], [3.078, 3.08, -8.162], [6.157, 4.639, -7.108], [3.079, 4.638, -7.108], [3.079, 1.546, -7.067], [0.0, 1.547, -7.066], [3.079, 7.707, -7.06], [0.0, 7.707, -7.059], [1.539, 4.629, -6.003], [4.618, 4.628, -6.003], [1.54, 1.538, -5.989], [4.618, 1.538, -5.989], [1.54, 7.708, -5.983], [4.618, 7.708, -5.983], [1.54, 3.087, -4.904], [1.539, 6.159, -4.9], [1.539, 0.005, -4.891], [4.618, 3.087, -4.904], [4.618, 6.159, -4.9], [4.618, 0.005, -4.891], [3.079, 0.0, -3.81], [3.079, 3.079, -3.81], [3.079, 6.157, -3.81], [6.157, 0.0, -3.81], [6.157, 3.079, -3.81], [6.157, 6.157, -3.81], [3.079, 1.539, -2.721], [3.079, 4.618, -2.721], [3.079, 7.696, -2.721], [6.157, 1.539, -2.721], [6.157, 4.618, -2.721], [6.157, 7.696, -2.721], [4.618, 7.696, -1.633], [4.618, 1.539, -1.633], [4.618, 4.618, -1.633], [1.539, 7.696, -1.633], [1.539, 1.539, -1.633], [1.539, 4.618, -1.633], [4.618, 0.0, -0.544], [4.618, 3.079, -0.544], [4.618, 6.157, -0.544], [1.539, 0.0, -0.544], [1.539, 3.079, -0.544], [1.539, 6.157, -0.544], [0.0, 6.157, 0.544], [0.0, 0.0, 0.544], [0.0, 3.079, 0.544], [3.079, 6.157, 0.544], [3.079, 0.0, 0.544], [3.079, 3.079, 0.544], [0.0, 7.696, 1.633], [0.0, 1.539, 1.633], [0.0, 4.618, 1.633], [3.079, 7.696, 1.633], [3.079, 1.539, 1.633], [3.079, 4.618, 1.633], [1.539, 4.618, 2.721], [1.539, 7.696, 2.721], [1.539, 1.539, 2.721], [4.618, 4.618, 2.721], [4.618, 7.696, 2.721], [4.618, 1.539, 2.721], [1.539, 6.157, 3.81], [1.539, 0.0, 3.81], [1.539, 3.079, 3.81], [4.618, 6.157, 3.81], [4.618, 0.0, 3.81], [4.618, 3.079, 3.81], [3.079, 3.076, 4.894], [3.079, 6.159, 4.9], [3.079, 0.008, 4.895], [6.157, 3.078, 4.896], [6.157, 6.158, 4.9], [6.157, 0.007, 4.897], [6.158, 7.707, 5.99], [3.079, 7.71, 5.988], [6.158, 4.611, 5.991], [3.079, 4.61, 5.989], [0.0, 1.545, 5.996], [3.079, 1.545, 5.994], [1.541, 7.716, 7.073], [4.617, 7.716, 7.073], [1.541, 4.608, 7.076], [4.617, 4.609, 7.075], [1.542, 1.549, 7.086], [4.616, 1.548, 7.087], [4.613, 6.163, 8.133], [1.546, 6.162, 8.133], [1.541, 0.021, 8.186], [4.618, 0.02, 8.186], [1.542, 3.074, 8.199], [4.617, 3.076, 8.197], [3.08, 6.163, 9.216], [6.158, 6.17, 9.187], [3.078, 9.248, 9.28], [0.002, 0.021, 9.277], [3.081, 3.082, 9.302], [-0.001, 3.08, 9.291], [6.159, 7.697, 10.286], [3.081, 7.692, 10.311], [3.081, 4.644, 10.348], [6.156, 4.652, 10.292], [3.075, 1.54, 10.419], [0.008, 1.548, 10.454], [4.635, 7.445, 11.364], [1.529, 7.461, 11.362], [1.508, 4.917, 11.373], [4.652, 4.927, 11.387], [4.597, 1.477, 11.532], [1.567, 1.538, 11.588], [0.035, 3.565, 13.343], [0.009, 8.73, 13.307], [3.062, 3.922, 13.349], [3.079, 8.37, 13.441], [1.323, 6.197, 13.348], [4.825, 6.2, 13.366], [4.367, 1.582, 13.836], [1.861, 1.543, 13.85], [1.378, 8.129, 15.589], [0.012, 5.771, 15.671], [1.706, 3.462, 15.68], [4.455, 3.427, 15.676], [4.807, 8.062, 15.689], [3.079, 5.945, 15.753], [0.029, 1.31, 15.903], [3.051, 1.078, 16.124], [0.005, 3.619, 18.053], [0.031, 8.209, 18.05], [3.092, 3.605, 18.072], [3.096, 8.136, 18.128], [1.536, 5.9, 18.066], [1.427, 1.368, 18.216], [4.656, 5.935, 18.03], [4.748, 1.354, 18.19], [0.008, 1.201, 20.46], [0.015, 5.846, 20.362], [3.089, 1.225, 20.349], [3.089, 5.801, 20.369], [1.518, 3.509, 20.467], [1.568, 8.118, 20.505], [4.66, 3.508, 20.497], [4.617, 8.107, 20.493]]}}], "notes_on_the_results": {"notes": ["the search could add or remove atoms at the chemical potentials given, as if from a reservoir, and the interface energy includes what that gained; had the two crystals been their only source, with pure elements left over, the same cells would give 1.20 J/m², or less if those elements reacted in turn"]}, "run_times": ["structure search with the learned potential PET-MAD, 4 runs (112 to 166 atoms): 467 to 657 s each on 16 vCPUs (AMD EPYC, Intel Xeon).", "r²SCAN relaxation in our DFT code, 2 runs (112 to 166 atoms): 90 to 141 s each on 16 vCPUs (AMD EPYC).", "r²SCAN single point in our DFT code (112 atoms): 287 s on 16 vCPUs (AMD EPYC).", "r²SCAN single point in our DFT code (166 atoms): 426 s on 16 vCPUs (Intel Xeon)."]}